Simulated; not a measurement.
{"formula": "LaRh2Sn2", "space_group": "P4/nmm", "property": "relaxed structure and formation energy", "method": {"name": "r²SCAN", "program": "dft", "known_error": "On alloys and other crystals with few anions or none in our tests, it missed measured formation enthalpies by 0.05 eV per atom and volumes by 1.5% on average. Its competing phases and elements may have used any of our builds. Put on one zero, their energies agreed within 0.13 meV per atom in nine of ten, but about one magnetic run in fifty ended in another state."}, "notes": ["A learned potential took the relaxation's first steps, and DFT finished it. No distortion of lower symmetry was looked for, except any that an order of spins or orbitals brings, so the crystal may be unstable against one.", "The values with spin–orbit coupling rest on a further run, with no atom moved. All the others leave it out.", "The hull is built from a list of measured and predicted phases of these elements, in the same method. Most of those were relaxed by a learned potential and then loosely by DFT, which in a few left the potential's cell as it was.", "In our tests the cohesive energies of 22 transition metals missed by 0.4 eV per atom on average, and a compound carries its elements' errors in proportion.", "The states at the Fermi level are averaged over about 0.1 eV.", "A label such as Rh1 counts that element's sites, in the structure's order.", "The formation energy is relative to double hcp La, fcc Rh and grey Sn.", "r²SCAN puts grey tin, the reference for Sn, about 0.1 eV per atom too far below white tin, the metal (against the real difference in Mehl et al., arXiv:2010.07168). So a metal's formation energy can be about 0.1 eV too high for each Sn atom, as our fit to measured intermetallics also finds, with a wide scatter. That changes its energy above the hull only where elemental Sn is a competing phase."], "values": {"formation_energy_eV_per_atom": -0.814, "energy_above_hull_meV_per_atom": 0, "cohesive_energy_eV_per_atom": 5.08, "band_gap_eV": 0.0, "states_at_fermi_level_per_eV_per_atom": 0.63, "unenhanced_sommerfeld_coefficient_mJ_per_K2_per_mol_of_atoms": 1.48, "density_g_per_cm3": 8.86, "volume_Å3_per_atom": 21.83, "magnetic_order": "none", "formation_energy_with_spin_orbit_eV_per_atom": -0.812, "band_gap_with_spin_orbit_eV": 0.0, "states_at_fermi_level_with_spin_orbit_per_eV_per_atom": 0.63, "dimensions_of_bonding": 3, "is_polar": false, "nearest_neighbours_Å": {"Rh–Sn": 2.59, "La–Rh": 3.44}, "neighbours": {"La": "8 Rh (4 at 3.44 and 4 at 3.50 Å) and 8 Sn (4 at 3.45 and 4 at 3.51 Å) [1 more Sn at 4.04 Å]", "Rh1": "4 Sn at 2.64 Å, 4 Rh at 3.19 Å and 4 La at 3.50 Å", "Rh2": "5 Sn (1 at 2.59 and 4 at 2.66 Å) and 4 La at 3.44 Å", "Sn1": "4 Rh at 2.66 Å, 4 Sn at 3.19 Å and 4 La at 3.51 Å [distorted cuboctahedron]", "Sn2": "5 Rh (1 at 2.59 and 4 at 2.64 Å) and 4 La at 3.45 Å [1 more La at 4.04 Å]"}, "lowest_mixture_of_other_formulas": [{"formula": "LaRh3Sn2", "space_group": "P6mm", "share_of_atoms": 0.6, "formation_energy_eV_per_atom": -0.762, "structure_is_by_analogy": true}, {"formula": "LaRhSn2", "space_group": "Cmcm", "share_of_atoms": 0.4, "formation_energy_eV_per_atom": -0.844, "structure_is_from": "the Materials Project"}], "energy_above_that_mixture_meV_per_atom": -19}, "structure": {"origin_choice": 2, "cell": {"a": 4.511, "c": 10.726}, "sites": [["La", "2c", 0.25, 0.25, 0.2497], ["Rh", "2a", 0.75, 0.25, 0], ["Rh", "2c", 0.25, 0.25, 0.6313], ["Sn", "2b", 0.75, 0.25, 0.5], ["Sn", "2c", 0.25, 0.25, 0.8727]], "relaxed_in": "r²SCAN", "before_relaxation": {"source": "a calculated one from the Open Quantum Materials Database", "space_group": "P4/nmm", "origin_choice": 2, "cell": {"a": 4.535, "c": 10.768}, "sites": [["La", "2c", 0.25, 0.25, 0.2499], ["Rh", "2a", 0.75, 0.25, 0], ["Rh", "2c", 0.25, 0.25, 0.631], ["Sn", "2b", 0.75, 0.25, 0.5], ["Sn", "2c", 0.25, 0.25, 0.8719]]}}, "notes_on_the_results": {"notes": ["Another structure of this formula, one built by analogy with a form of LaRh₂Ge₂, in space group I4/mmm, lies 60 meV per atom above the crystal.", "The relaxed crystal is itself among the listed phases, one from OQMD.", "No lower state came from starting with parallel or opposed spins. The first, coarse run had moments, which died in the relaxation."]}, "run_times": {"relaxation_and_ground_state": ["The learned potential PET-MAD, first guess at the structure, which DFT may not use (10 atoms): 18 s on 4 vCPUs (Intel Xeon).", "r²SCAN single point, 9 runs: from 10 s (10 atoms, 144 k-points, light settings) to 33 s (10 atoms, 144 k-points, spin-polarised, light settings) on 4 vCPUs (AMD EPYC), summing to 2.9 min.", "r²SCAN single point, 2 runs (20 atoms, 72 k-points, spin-polarised, light settings): 19 to 22 s each on 16 vCPUs (AMD EPYC).", "r²SCAN relaxation, 2 runs (10 atoms, 192 k-points, spin-polarised, 7 steps): 23 to 26 s each on 16 vCPUs (AMD EPYC).", "r²SCAN single point with band energies (10 atoms, 196 k-points, bands at 121 k-points): 10 s on 16 vCPUs (AMD EPYC).", "r²SCAN single point with density of states (10 atoms, 147 k-points, 1,176-point k-mesh for the density of states): 9 s on 16 vCPUs (AMD EPYC).", "r²SCAN+SOC single point with density of states (10 atoms, 147 k-points, 1,176-point k-mesh for the density of states): 32 s on 16 vCPUs (AMD EPYC).", "Together these used 50 vCPU-minutes."]}}